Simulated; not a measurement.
{"formula": "AgBiIn4S8", "space_group": "R3m", "property": "electronic permittivity and Born charges", "method": {"name": "HSE06 perturbation theory, with the ions held, on the structure from r²SCAN", "program": "dft", "known_error": "In our tests of HSE06 on 19 crystals without moments, the electronic permittivity was typically 2% from the measured one, and at worst 35% too low."}, "notes": ["The indices and the reflectance, at normal incidence, hold well below the gap and above the vibrations, and the polarisability is by Clausius and Mossotti's relation. A single permittivity is a mean over directions, and the single index and the reflectance follow from the mean electronic permittivity. The principal indices are listed lowest first, and the birefringence is their spread.", "Tensors have x along a and y in the plane of a and b, and a Born tensor is that of the atom at its site's listed position, with a row for each direction of the field. An element's sites are numbered in the structure's order.", "The structure's stability wasn't tested in HSE06.", "The values leave out spin–orbit coupling.", "The remaining notes are on the crystal's structure and ground state.", "r²SCAN puts Cu's and Ag's filled d levels too high, so such a compound's gap is typically 0.6 to 1.1 eV too narrow, and can close."], "caution": "Some of these results are doubtful; see the notes after them.", "structure": {"cell": {"a": 7.782, "c": 19.203}, "sites": [["Ag", "3a", 0, 0, 0], ["Bi", "3a", 0, 0, 0.3663], ["In", "3a", 0, 0, 0.7494], ["In", "9b", 0.1595, 0.8405, 0.2069], ["S", "3a", 0, 0, 0.1308], ["S", "3a", 0, 0, 0.6152], ["S", "9b", 0.1611, 0.8389, 0.4648], ["S", "9b", 0.1732, 0.8268, 0.9487]], "relaxed_in": "r²SCAN", "starting_structure": "a calculated one from the Alexandria database"}, "values": {"electronic_permittivity": 7.1, "refractive_index": 2.67, "principal_refractive_indices": [2.635, 2.635, 2.725], "birefringence": 0.09, "reflectance_below_the_gap": 0.206, "electronic_polarisability_Å3_per_formula_unit": 53.7, "electronic_permittivity_tensor": [[6.94, 0, 0], [0, 6.94, 0], [0, 0, 7.42]], "born_charges_e": [{"site": "Ag", "mean": 1.11, "tensor": [[1.14, 0, 0], [0, 1.14, 0], [0, 0, 1.04]]}, {"site": "Bi", "mean": 4.32, "tensor": [[3.7, 0, 0], [0, 3.7, 0], [0, 0, 5.57]]}, {"site": "In1", "mean": 3.51, "tensor": [[3.63, 0, 0], [0, 3.63, 0], [0, 0, 3.28]]}, {"site": "In2", "mean": 3.59, "tensor": [[3.94, -0.61, -0.46], [-0.61, 3.23, 0.27], [-0.52, 0.3, 3.59]]}, {"site": "S1", "mean": -2.15, "tensor": [[-2.12, 0, 0], [0, -2.12, 0], [0, 0, -2.21]]}, {"site": "S2", "mean": -2.61, "tensor": [[-2.1, 0, 0], [0, -2.1, 0], [0, 0, -3.63]]}, {"site": "S3", "mean": -2.74, "tensor": [[-3.2, 0.6, 0.26], [0.6, -2.51, -0.15], [0.06, -0.03, -2.5]]}, {"site": "S4", "mean": -2.24, "tensor": [[-2.28, 0.23, -0.55], [0.23, -2.01, 0.32], [-0.55, 0.32, -2.44]]}]}, "ground_state": {"method": "r²SCAN", "program": "dft", "energy_above_hull_meV_per_atom": 22, "magnetic_order": "none"}, "notes_on_the_results": {"notes": ["The DFT code puts the error of ε∞ from its k-points at 0.083, or 1.2% of its mean, which is within the 5% that we allow.", "Where the gap without exact exchange is narrow or closed, as it is here, HSE06's electronic permittivity can be far off. In our test on PbS, as HSE06 relaxed it, it was 24% too low."]}, "run_times": {"this_property": ["HSE06 single point (14 atoms, 3×3×3 k-mesh): 30 s on 16 vCPUs (Intel Xeon).", "HSE06 DFPT permittivity and Born charges with their ground state (14 atoms, 3×3×3 k-mesh, 6×6×6 k-mesh for the field's response in a reduced basis, 2×2×2 k-mesh for the exact exchange in that response): 13 min on 32 vCPUs (Intel Xeon).", "Together these used 7.2 vCPU-hours."]}}